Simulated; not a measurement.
{"material": "amorphous Hf₂Sc₂O₇ on monolayer WSe₂", "family": "amorphous insulators on monolayer channels", "design": {"channel": "WSe2", "host": "Hf", "guest": "Sc", "share": 0.5, "nitrogen": 0}, "what": "one periodic stack of amorphous Hf₂Sc₂O₇ and monolayer WSe₂, with two interfaces", "formula": "Hf22Sc22W12H8O81Se24", "method": "A stack is periodic, with one perfect trigonal prismatic sheet of 12 formula units between the two faces of a film of the insulator. The film was melted and quenched alone by the learned potential PET-MAD, with every mass set to 25 u, and four hydrogens on each face, which extra anions balance (two H₂O in an oxide). Restraints kept it within 21 Å, the anions apart, and each hydrogen on an anion near its face. That potential, with D3's dispersion, laid the sheet on the film and set the stack's height. Then r²SCAN+rVV10 relaxed its atoms for up to about eight steps at Γ, and r²SCAN at one other k-point lined up the sheet and the film's middle by the potentials at their atoms. The insulator's edges are medians over 6 cells of the glass alone, which PET-MAD quenched and r²SCAN relaxed. They are from PBE0 with 1/ε∞ of exact exchange, in one snapshot of PET-MAD's zero-point and 300 K vibrations. The sheet is cut from the 2H crystal, as r²SCAN+rVV10 relaxes that. Its edges are the free sheet's in HSE06, each moved as spin–orbit coupling moves r²SCAN's. The code is our DFT code, but for the crystal, the spin–orbit shifts and the glass's ε∞, which are VASP's.", "check_against_measurements": {"summary": "This method failed its check, against 20 barriers for holes by photoemission on MoS₂ and WS₂ of one or more layers. A change of insulator was 1.31 eV off (root mean square), where 0.5 was allowed and predicting no change gives 1.28. The values were 1.0 eV off, and the worst, one each of TiO₂ and ZnO, 2.5 eV. Three changes of channel on silica were 0.95 eV off, against 0.57. Six conduction edges by internal photoemission were from 0.4 eV too low to 1.4 eV too high. These figures are from before hydrogen was tethered to the anions in the melt. The channel's gap, which the barrier for electrons subtracts, is unchecked, as are the density, the permittivity and the bonds.", "properties": {}}, "caveats": ["The barriers rest on the dipoles of the film's faces, which the potential and the assumed amount of hydrogen set, and the standard errors leave that out. The potential feels no long-range field, and nothing keeps a film unpolarised. So a stack's barriers are for the film's middle, between faces whose own can differ by 2 eV. An insulator that is grown on a sheet may meet it quite differently, and its screening of the sheet's gap isn't included.", "A stack has a gap if r²SCAN gives it over 0.3 eV at its one k-point. The others are averaged in, and the mean is unsound if they are the majority.", "By our own rule, a cell is partly crystallised if its cations' strongest Bragg peak is over half a perfect crystal's. Glassy ones have 0.15 to 0.4 of it, and some lie between.", "The hybrid's gaps of these glasses can miss those of real films by about 2 eV either way. Silica's is 9.9 eV against a measured 8.9 (Afanas'ev and Stesmans, 2000).", "The quick quench leaves defects in some films, such as molecules of water, or silicon with under four anions."], "this_stack": {"electron_barrier_ev": 2.557, "hole_barrier_ev": 1.759, "r2scan_gap_at_one_k_point_ev": 2.295}, "mean_of_all_stacks": {"electron_barrier_ev": 2.032, "hole_barrier_ev": 2.284, "percent_with_a_gap": 100.0}, "partly_crystallised": false, "strongest_bragg_peak_of_the_cations": 0.325, "closest_pair_across_without_hydrogen": {"atoms": "Se–O", "angstrom": 3.06}, "hydrogens_on_no_anion": 0, "oxygens_with_two_or_more_hydrogens": 1, "quench_ps": 14.1, "structure_from_learned_potential": {"lattice_angstrom": [[11.424, 0.0, 0.0], [-5.712, 9.894, 0.0], [0.0, 0.0, 25.492]], "sites_fractional": [["W", 0.1635, 0.6685, 0.0699], ["Se", 0.831, 0.3344, 0.0038], ["Se", 0.8305, 0.3364, 0.1347], ["W", 0.3304, 0.0016, 0.0701], ["Se", 0.9992, 0.6705, 0.0039], ["Se", 0.9964, 0.6682, 0.1348], ["W", 0.1634, 0.1693, 0.0701], ["Se", 0.832, 0.8375, 0.0042], ["Se", 0.8305, 0.8369, 0.1341], ["W", 0.3304, 0.5023, 0.0695], ["Se", 0.9975, 0.1692, 0.0045], ["Se", 0.997, 0.17, 0.1353], ["W", 0.4981, 0.8356, 0.0702], ["Se", 0.1639, 0.5024, 0.0042], ["Se", 0.164, 0.5023, 0.1351], ["W", 0.4951, 0.3338, 0.0684], ["Se", 0.164, 0.0026, 0.005], ["Se", 0.1641, 0.0023, 0.1351], ["W", 0.6638, 0.6703, 0.0684], ["Se", 0.329, 0.3351, 0.004], ["Se", 0.3316, 0.3361, 0.1347], ["W", 0.8306, 0.0039, 0.0698], ["Se", 0.4966, 0.6693, 0.0041], ["Se", 0.4979, 0.6683, 0.1348], ["W", 0.6646, 0.1685, 0.0696], ["Se", 0.331, 0.8345, 0.0054], ["Se", 0.3305, 0.8352, 0.1353], ["W", 0.8329, 0.5024, 0.0683], ["Se", 0.4968, 0.167, 0.0042], ["Se", 0.4974, 0.1694, 0.1344], ["W", 0.9978, 0.8357, 0.0698], ["Se", 0.6641, 0.5022, 0.0036], ["Se", 0.6637, 0.5006, 0.1311], ["W", 0.9972, 0.3358, 0.0697], ["Se", 0.6639, 0.0016, 0.0045], ["Se", 0.6642, 0.003, 0.1357], ["Hf", 0.0732, 0.0915, 0.3371], ["O", 0.1994, 0.4412, 0.803], ["O", 0.8676, 0.2592, 0.554], ["Sc", 0.7464, 0.5306, 0.3679], ["O", 0.6087, 0.378, 0.2437], ["O", 0.2046, 0.7954, 0.3489], ["O", 0.2966, 0.0456, 0.5782], ["O", 0.0299, 0.9623, 0.3997], ["Sc", 0.699, 0.0987, 0.6629], ["Hf", 0.227, 0.6635, 0.6343], ["O", 0.1971, 0.2703, 0.602], ["Hf", 0.8469, 0.399, 0.7128], ["O", 0.499, 0.1902, 0.3614], ["O", 0.0585, 0.1033, 0.7623], ["O", 0.538, 0.4686, 0.3488], ["Hf", 0.3931, 0.5216, 0.7006], ["O", 0.0974, 0.4766, 0.5972], ["Sc", 0.3771, 0.0201, 0.6446], ["O", 0.427, 0.1957, 0.6889], ["O", 0.5105, 0.9981, 0.7044], ["O", 0.9856, 0.4837, 0.5028], ["Hf", 0.4433, 0.3166, 0.4011], ["Sc", 0.8879, 0.9659, 0.7217], ["Sc", 0.6242, 0.9876, 0.3154], ["O", 0.4253, 0.4186, 0.4654], ["O", 0.7901, 0.3973, 0.3302], ["O", 0.2199, 0.7143, 0.8257], ["Sc", 0.7802, 0.9099, 0.5663], ["O", 0.6043, 0.7312, 0.405], ["Sc", 0.1478, 0.3509, 0.4022], ["Hf", 0.0956, 0.2856, 0.739], ["Sc", 0.6558, 0.166, 0.5493], ["Hf", 0.3424, 0.9955, 0.3355], ["O", 0.3979, 0.1326, 0.7943], ["Sc", 0.8047, 0.8428, 0.2777], ["O", 0.9639, 0.0922, 0.561], ["O", 0.6578, 0.3677, 0.7206], ["O", 0.8915, 0.6206, 0.5571], ["Sc", 0.3053, 0.0391, 0.4988], ["O", 0.487, 0.0371, 0.2817], ["O", 0.1601, 0.6892, 0.4418], ["Hf", 0.8825, 0.7349, 0.5035], ["O", 0.3676, 0.6417, 0.3355], ["Sc", 0.8119, 0.8407, 0.3975], ["O", 0.4107, 0.7605, 0.4706], ["O", 0.736, 0.6463, 0.2367], ["O", 0.9872, 0.3771, 0.7582], ["O", 0.8888, 0.6951, 0.4244], ["O", 0.0695, 0.7078, 0.6395], ["O", 0.7119, 0.9391, 0.6902], ["O", 0.8341, 0.8831, 0.4852], ["Hf", 0.1038, 0.8182, 0.4142], ["Sc", 0.5388, 0.6477, 0.3339], ["Hf", 0.8863, 0.7089, 0.6284], ["Hf", 0.5362, 0.5998, 0.5885], ["O", 0.2513, 0.7121, 0.5531], ["Sc", 0.0917, 0.798, 0.7143], ["O", 0.7537, 0.1733, 0.2787], ["O", 0.4039, 0.6269, 0.6346], ["O", 0.046, 0.258, 0.3316], ["O", 0.129, 0.3584, 0.5016], ["Hf", 0.9167, 0.2936, 0.4746], ["O", 0.6243, 0.8219, 0.2848], ["O", 0.9862, 0.3903, 0.404], ["O", 0.3889, 0.8578, 0.6205], ["O", 0.9803, 0.1647, 0.6754], ["O", 0.2431, 0.7386, 0.7133], ["Sc", 0.5987, 0.4082, 0.5034], ["Hf", 0.1906, 0.5707, 0.498], ["Sc", 0.2534, 0.1202, 0.739], ["O", 0.6667, 0.0053, 0.5827], ["O", 0.8549, 0.9758, 0.3392], ["O", 0.2788, 0.5395, 0.4291], ["Hf", 0.5633, 0.8775, 0.748], ["Hf", 0.4573, 0.8483, 0.5468], ["Sc", 0.5511, 0.1733, 0.7452], ["O", 0.7227, 0.7349, 0.6127], ["O", 0.9188, 0.8141, 0.6975], ["O", 0.4809, 0.0127, 0.5096], ["O", 0.5833, 0.7722, 0.5407], ["O", 0.7172, 0.2103, 0.4726], ["Hf", 0.0134, 0.267, 0.6049], ["O", 0.8685, 0.3127, 0.6472], ["O", 0.9614, 0.872, 0.5773], ["Sc", 0.5559, 0.1042, 0.4273], ["O", 0.4968, 0.9469, 0.8058], ["O", 0.5345, 0.4999, 0.6614], ["O", 0.7377, 0.1978, 0.7342], ["O", 0.4747, 0.9258, 0.376], ["O", 0.4655, 0.2118, 0.468], ["O", 0.7202, 0.1257, 0.3784], ["O", 0.7461, 0.9137, 0.7844], ["Hf", 0.3228, 0.9404, 0.8218], ["O", 0.0875, 0.8769, 0.4884], ["O", 0.6642, 0.611, 0.5114], ["O", 0.9855, 0.594, 0.7429], ["O", 0.2427, 0.2453, 0.3842], ["O", 0.1964, 0.4908, 0.6971], ["O", 0.6558, 0.4274, 0.4284], ["Sc", 0.1344, 0.0556, 0.5985], ["Hf", 0.8733, 0.2734, 0.3419], ["O", 0.2872, 0.3247, 0.7278], ["O", 0.1835, 0.9968, 0.6726], ["Sc", 0.6224, 0.2453, 0.2896], ["O", 0.2948, 0.987, 0.4187], ["O", 0.4629, 0.6765, 0.7489], ["Hf", 0.5883, 0.3551, 0.6416], ["O", 0.3661, 0.5482, 0.536], ["O", 0.9792, 0.1701, 0.4383], ["Hf", 0.1485, 0.5775, 0.7624], ["O", 0.2072, 0.1485, 0.5085], ["O", 0.2916, 0.9512, 0.8961], ["O", 0.7741, 0.7123, 0.3353], ["O", 0.4765, 0.3947, 0.5713], ["O", 0.9984, 0.0018, 0.26], ["O", 0.2193, 0.0557, 0.3108], ["O", 0.1731, 0.9196, 0.775], ["O", 0.5776, 0.1668, 0.6246], ["Sc", 0.9003, 0.4548, 0.5791], ["Sc", 0.0212, 0.0512, 0.4788], ["Sc", 0.5004, 0.6377, 0.4706], ["O", 0.7974, 0.5024, 0.6467], ["Hf", 0.3264, 0.7293, 0.3929], ["O", 0.6871, 0.3586, 0.5618], ["Hf", 0.291, 0.3447, 0.5316], ["H", 0.7217, 0.6412, 0.1991], ["H", 0.0688, 0.0029, 0.2389], ["H", 0.696, 0.5478, 0.246], ["H", 0.5248, 0.3578, 0.2274], ["H", 0.7602, 0.9167, 0.8215], ["H", 0.2156, 0.6818, 0.8609], ["H", 0.3509, 0.0041, 0.924], ["H", 0.2875, 0.4645, 0.8157]]}, "structure_after_r2scan": {"lattice_angstrom": [[11.424, 0.0, 0.0], [-5.712, 9.894, 0.0], [0.0, 0.0, 25.492]], "sites_fractional": [["W", 0.1416, 0.6574, 0.0721], ["Se", 0.8084, 0.3231, 0.0059], ["Se", 0.8079, 0.3243, 0.1373], ["W", 0.3079, 0.9894, 0.0716], ["Se", 0.9761, 0.6583, 0.006], ["Se", 0.974, 0.6565, 0.1374], ["W", 0.1408, 0.1572, 0.0721], ["Se", 0.8087, 0.8252, 0.0065], ["Se", 0.8083, 0.8248, 0.1373], ["W", 0.308, 0.4903, 0.0719], ["Se", 0.9746, 0.1572, 0.0064], ["Se", 0.9747, 0.1579, 0.138], ["W", 0.4745, 0.8238, 0.0722], ["Se", 0.1413, 0.4906, 0.0066], ["Se", 0.1413, 0.4903, 0.1375], ["W", 0.4732, 0.3227, 0.071], ["Se", 0.1409, 0.9905, 0.0065], ["Se", 0.142, 0.9904, 0.1373], ["W", 0.6411, 0.6577, 0.0711], ["Se", 0.3065, 0.3233, 0.0061], ["Se", 0.3084, 0.3236, 0.1375], ["W", 0.8082, 0.9917, 0.0722], ["Se", 0.4739, 0.6574, 0.0062], ["Se", 0.4746, 0.6568, 0.1374], ["W", 0.6416, 0.1572, 0.0718], ["Se", 0.3081, 0.8227, 0.0064], ["Se", 0.308, 0.8238, 0.1379], ["W", 0.8092, 0.4906, 0.0709], ["Se", 0.4747, 0.1564, 0.0062], ["Se", 0.474, 0.1565, 0.1369], ["W", 0.9748, 0.8236, 0.0719], ["Se", 0.6412, 0.4905, 0.0055], ["Se", 0.6414, 0.4889, 0.1346], ["W", 0.9745, 0.3235, 0.072], ["Se", 0.6412, 0.9902, 0.0065], ["Se", 0.6412, 0.9911, 0.1379], ["Hf", 0.0741, 0.0932, 0.3388], ["O", 0.2157, 0.4534, 0.7996], ["O", 0.8746, 0.2621, 0.5512], ["Sc", 0.7525, 0.5293, 0.3668], ["O", 0.5876, 0.3623, 0.244], ["O", 0.2078, 0.7878, 0.3517], ["O", 0.3036, 0.0506, 0.5777], ["O", 0.0307, 0.9614, 0.3997], ["Sc", 0.7115, 0.1075, 0.6597], ["Hf", 0.2397, 0.6766, 0.6341], ["O", 0.2099, 0.2695, 0.6021], ["Hf", 0.8613, 0.4064, 0.7108], ["O", 0.4991, 0.186, 0.3608], ["O", 0.0685, 0.1131, 0.7608], ["O", 0.546, 0.466, 0.3478], ["Hf", 0.4015, 0.5307, 0.7005], ["O", 0.1107, 0.494, 0.5922], ["Sc", 0.3903, 0.0292, 0.6438], ["O", 0.441, 0.2035, 0.6886], ["O", 0.5252, 0.0097, 0.7017], ["O", 0.9896, 0.483, 0.499], ["Hf", 0.4469, 0.3148, 0.4005], ["Sc", 0.9001, 0.9773, 0.719], ["Sc", 0.6252, 0.9845, 0.3156], ["O", 0.4347, 0.4216, 0.4643], ["O", 0.7903, 0.3942, 0.3273], ["O", 0.2371, 0.7265, 0.8243], ["Sc", 0.7888, 0.913, 0.5672], ["O", 0.6035, 0.7226, 0.4033], ["Sc", 0.179, 0.3914, 0.3818], ["Hf", 0.1046, 0.2928, 0.7354], ["Sc", 0.667, 0.1717, 0.5455], ["Hf", 0.3414, 0.9895, 0.3363], ["O", 0.4105, 0.1431, 0.7938], ["Sc", 0.7995, 0.8379, 0.2801], ["O", 0.9724, 0.0934, 0.5598], ["O", 0.6715, 0.3731, 0.7204], ["O", 0.9047, 0.6269, 0.5565], ["Sc", 0.3122, 0.0402, 0.4984], ["O", 0.4848, 0.0313, 0.2821], ["O", 0.1742, 0.7, 0.4475], ["Hf", 0.8894, 0.7398, 0.504], ["O", 0.3396, 0.5893, 0.3466], ["Sc", 0.8125, 0.8403, 0.3982], ["O", 0.4302, 0.7673, 0.4698], ["O", 0.6751, 0.6224, 0.244], ["O", 0.0002, 0.3859, 0.7573], ["O", 0.8951, 0.6941, 0.4258], ["O", 0.0829, 0.7195, 0.6393], ["O", 0.722, 0.9455, 0.6865], ["O", 0.8389, 0.8864, 0.4848], ["Hf", 0.1078, 0.8164, 0.4156], ["Sc", 0.5336, 0.6352, 0.3334], ["Hf", 0.897, 0.7127, 0.6284], ["Hf", 0.5434, 0.6013, 0.5896], ["O", 0.2667, 0.7268, 0.5528], ["Sc", 0.1026, 0.8084, 0.7144], ["O", 0.7519, 0.1678, 0.276], ["O", 0.4143, 0.6343, 0.6342], ["O", 0.0468, 0.2577, 0.3232], ["O", 0.1236, 0.3489, 0.5169], ["Hf", 0.9323, 0.2961, 0.4704], ["O", 0.614, 0.8109, 0.2888], ["O", 0.9961, 0.3917, 0.398], ["O", 0.4038, 0.8676, 0.6203], ["O", 0.9939, 0.1707, 0.6717], ["O", 0.2567, 0.7516, 0.7129], ["Sc", 0.6057, 0.4105, 0.5015], ["Hf", 0.1905, 0.5656, 0.507], ["Sc", 0.2666, 0.1312, 0.7388], ["O", 0.6752, 0.0101, 0.5798], ["O", 0.8479, 0.9745, 0.3401], ["O", 0.2658, 0.5296, 0.4395], ["Hf", 0.5758, 0.8888, 0.7454], ["Hf", 0.4715, 0.8558, 0.5462], ["Sc", 0.5663, 0.1787, 0.746], ["O", 0.7318, 0.7345, 0.6117], ["O", 0.9311, 0.8241, 0.6958], ["O", 0.4901, 0.0165, 0.5073], ["O", 0.5922, 0.7733, 0.5419], ["O", 0.7306, 0.2086, 0.469], ["Hf", 0.0292, 0.2771, 0.5983], ["O", 0.8881, 0.3246, 0.6445], ["O", 0.9684, 0.8752, 0.5773], ["Sc", 0.5625, 0.1032, 0.4266], ["O", 0.5121, 0.9651, 0.8022], ["O", 0.5415, 0.5042, 0.6622], ["O", 0.7539, 0.2048, 0.7313], ["O", 0.4749, 0.9174, 0.376], ["O", 0.4735, 0.2127, 0.4669], ["O", 0.7198, 0.1269, 0.3751], ["O", 0.7585, 0.9298, 0.7819], ["Hf", 0.3353, 0.9524, 0.821], ["O", 0.0935, 0.8823, 0.4884], ["O", 0.6724, 0.6134, 0.5094], ["O", 0.9979, 0.6024, 0.7409], ["O", 0.2509, 0.2596, 0.3788], ["O", 0.2057, 0.5018, 0.6943], ["O", 0.6609, 0.4238, 0.4265], ["Sc", 0.1413, 0.0582, 0.6005], ["Hf", 0.8749, 0.2716, 0.3378], ["O", 0.2966, 0.3323, 0.7255], ["O", 0.1968, 0.0056, 0.6729], ["Sc", 0.6191, 0.2387, 0.2899], ["O", 0.2976, 0.9885, 0.4181], ["O", 0.4725, 0.6873, 0.7479], ["Hf", 0.596, 0.3597, 0.6427], ["O", 0.3746, 0.5483, 0.5369], ["O", 0.9981, 0.1781, 0.4354], ["Hf", 0.1617, 0.5877, 0.7609], ["O", 0.2189, 0.154, 0.504], ["O", 0.3098, 0.9708, 0.8954], ["O", 0.7839, 0.7142, 0.3362], ["O", 0.4867, 0.3978, 0.5712], ["O", 0.9962, 0.9907, 0.2637], ["O", 0.2176, 0.0505, 0.3132], ["O", 0.1855, 0.9304, 0.7748], ["O", 0.5904, 0.1758, 0.622], ["Sc", 0.9038, 0.4559, 0.5769], ["Sc", 0.0302, 0.0561, 0.4777], ["Sc", 0.5118, 0.6391, 0.4725], ["O", 0.8057, 0.5059, 0.645], ["Hf", 0.3279, 0.7236, 0.3992], ["O", 0.6986, 0.3633, 0.5576], ["Hf", 0.2997, 0.3449, 0.5313], ["H", 0.6528, 0.6259, 0.2077], ["H", 0.0684, 0.988, 0.2453], ["H", 0.651, 0.5241, 0.2476], ["H", 0.4981, 0.3315, 0.2304], ["H", 0.7806, 0.9517, 0.8183], ["H", 0.2502, 0.6936, 0.8573], ["H", 0.3403, 0.0494, 0.9171], ["H", 0.3028, 0.4767, 0.8137]]}, "definitions": "The barrier for holes is the channel's valence edge less the insulator's, and that for electrons is the insulator's conduction edge less the channel's. By our own rule, the glass's valence edge passes over one filled level for every 20 anions, which in oxides usually puts it 0.2 to 0.7 eV under the highest, and with nitrogen can put it further. Its conduction edge passes over up to as many empty levels that are spread over fewer than ten atoms.", "run_times": ["r²SCAN and HSE06 on the channel in our DFT code, 2 runs (3 to 12 atoms): 24 to 45 s each on 16 vCPUs (AMD EPYC, Intel Xeon).", "melt, quench and vibrations of the glass with PET-MAD, 6 runs (99 atoms): 1,914 to 2,050 s each on 4 vCPUs (AMD EPYC).", "r²SCAN relaxation of the glass in our DFT code, 6 runs (99 atoms): 105 to 473 s each on 16 vCPUs (AMD EPYC, Intel Xeon).", "levels of the glass in our DFT code, once with HSE06 and twice with dielectric-dependent PBE0, 6 runs (99 atoms): 345 to 867 s each on 16 vCPUs (AMD EPYC, Intel Xeon).", "melt and quench of the film with PET-MAD, 16 runs (133 atoms): 2,034 to 2,488 s each on 4 vCPUs (AMD EPYC).", "relaxation of the sheet on the film with PET-MAD and D3, 16 runs (169 atoms): 428 to 717 s each on 4 vCPUs (AMD EPYC).", "r²SCAN+rVV10 relaxation of the stack in our DFT code, 16 runs (169 atoms): 106 to 193 s each on 16 vCPUs (AMD EPYC)."]}